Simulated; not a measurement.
{"formula": "Sc5CCl8", "space_group": "C2/m", "property": "magnetic ground state among collinear orders", "method": {"name": "r²SCAN", "program": "dft", "known_error": "On oxides and halides that come out as metals without a U in our tests, it told rightly whether a magnet has a net moment or is an antiferromagnet in 25 of 44, and gave moments to 32 of 38 that have no magnetic order. Its competing phases and elements may have used one too. Put on one zero, their energies agreed within 0.13 meV per atom in nine of ten, but about one magnetic run in fifty ended in another state."}, "values": {"magnetic_order": "none", "kind_of_order_is_decided_in_this_method": true, "net_moment_μB_per_formula_unit": 0.0}, "structure": {"cell": {"a": 17.993, "b": 3.533, "c": 12.121, "beta": 130.18}, "sites": [["Sc", "2a", 0, 0, 0], ["Sc", "4i", 0.1609, 0, 0.6718], ["Sc", "4i", 0.4894, 0, 0.6143], ["C", "2c", 0, 0, 0.5], ["Cl", "4i", 0.0256, 0, 0.2331], ["Cl", "4i", 0.3016, 0, 0.437], ["Cl", "4i", 0.3271, 0, 0.1662], ["Cl", "4i", 0.3687, 0, 0.8938]], "relaxed_in": "r²SCAN", "starting_structure": "a calculated one from the Materials Project"}, "ground_state": {"method": "r²SCAN", "program": "dft", "energy_above_hull_meV_per_atom": 5}, "notes_on_the_results": {"notes": ["Weak moments appear on a coarse mesh of k-points, but not on the finest."]}}